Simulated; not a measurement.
{"formula": "ZrV(PO4)2", "space_group": "C2/m", "property": "altermagnetism and spin splitting", "method": {"name": "r²SCAN+U (U = 1 eV on V)", "program": "dft", "known_error": "Its classing of a given order agreed with a second analysis for all 137 antiferromagnets in our tests, so it is as sure as the calculated order and structure."}, "notes": ["These values belong to the calculated collinear order, which may well not be the real one, and another order would have others.", "In the calculated order, spins are opposed in half of the V–V pairs at 4.88 Å and in all at 5.36 Å. The real crystal's pattern can be another.", "The remaining notes are on the crystal's structure and ground state.", "In our tests on oxides, the gap in r²SCAN with a U missed measured ones by 0.5 eV on average, and was about as often too wide as too narrow.", "r²SCAN+U can choose the wrong magnetic order, or give one to a crystal that really has none."], "structure": {"cell": {"a": 8.161, "b": 5.363, "c": 6.537, "beta": 90.92}, "sites": [["Zr", "2a", 0, 0, 0], ["V", "2c", 0, 0, 0.5], ["P", "4i", 0.3502, 0, 0.7421], ["O", "4i", 0.2441, 0, 0.9347], ["O", "4i", 0.2528, 0, 0.5479], ["O", "8j", 0.0369, 0.2635, 0.2411]], "relaxed_in": "r²SCAN+U (U = 1 eV on V)", "starting_structure": "a calculated one from the Alexandria database"}, "values": {"is_altermagnet": false, "largest_spin_moment_within_a_sphere_μB": 2.22}, "ground_state": {"method": "r²SCAN+U", "program": "dft", "energy_above_hull_meV_per_atom": 44, "magnetic_order": "antiferromagnetic"}, "notes_on_the_results": {"notes": ["It isn't an altermagnet, since a translation takes one spin's atoms to the other's, which makes the two spins' bands the same at every k-point. None of the orders that were searched is one."]}}